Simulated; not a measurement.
{"formula": "Hf2TiAu", "space_group": "P4/mmm", "property": "orbital make-up of the electronic states", "method": {"name": "r²SCAN, with Löwdin's projections of the states", "program": "our DFT code", "known_error": "In our tests on 61 crystals, our DFT code and VASP agreed within 0.05 eV on a centre and 1 point on a share nine times in ten, but another choice of orbitals often changes a share by 10 to 60% of itself, and typically moves a centre by 0.1 eV, or by 0.3 for an early metal's d and 0.7 for a metal's p."}, "notes": ["Our DFT code projects the states on free atoms' orbitals, made orthogonal by Löwdin's method, and our own script averages over energy, so counts and shares are approximate.", "A shell's centre is the mean energy of the middle 80% of its filled states, over all its element's atoms, and its marks are the means around their 10% and 90% points. Its count includes its share of the bonds, so a formally empty shell has one too.", "Energies are from the Fermi level, and states are counted down to −12 eV, or −17 for Hf 5d and Ti 3d. A shell may have gaps between its marks, so its centre is a mean and needn't be a level. Weight in a distant band can pull a mark far out, and the centre too.", "Densities of states are of both spins, and are converged to about 5%, except beside narrow peaks and in dips. Those at the Fermi level are averaged over about 0.1 eV, so beside a steep edge they take in its tail.", "The rest of the states lies in shells that aren't named, such as most elements' outer s, or in no orbital, as between the atoms. Most metals' empty p shells aren't projected on, so their neighbours' counts and shares take in part of that weight.", "These states are calculated without spin–orbit coupling, which would split Au 5d and Hf 5d."], "values": {"filled_shells": {"Hf 5d": {"electrons_per_atom": 3.2, "centre_eV": -1.79, "lower_mark_eV": -5.3, "upper_mark_eV": -0.3}, "Ti 3d": {"electrons_per_atom": 2.8, "centre_eV": -1.18, "lower_mark_eV": -2.4, "upper_mark_eV": -0.3}, "Au 5d": {"electrons_per_atom": 9.5, "centre_eV": -5.44, "lower_mark_eV": -6.3, "upper_mark_eV": -3.7}}, "states_at_the_fermi_level_per_eV_per_atom": 0.87, "mean_states_per_eV_per_atom_in_ranges_from_the_fermi_level": {"−1.5 to 0 eV": 1.04, "−0.3 to 0 eV": 0.76, "0 to 0.3 eV": 0.89, "0 to 1.5 eV": 1.01}, "shares_at_the_fermi_level_percent": {"Hf 5d": 57, "Ti 3d": 24, "Au 5d": 2, "the rest": 18}, "states_at_the_fermi_level_per_eV_per_atom_of_its_element": {"Hf 5d": 0.99, "Ti 3d": 0.82, "Au 5d": 0.061}}, "structure": {"cell": {"a": 3.138, "c": 7.912}, "sites": [["Hf", "2g", 0, 0, 0.2516], ["Ti", "1c", 0.5, 0.5, 0], ["Au", "1d", 0.5, 0.5, 0.5]], "relaxed_in": "r²SCAN", "starting_structure": "a calculated one from the Alexandria database"}, "ground_state": {"method": "r²SCAN", "program": "our DFT code", "energy_above_hull_meV_per_atom": 85, "magnetic_order": "none"}, "notes_on_the_results": {"notes": ["Within 1.5 eV of the Fermi level the density of states, per eV and atom and averaged over about 0.1 eV, is highest (1.90) at +1.20 eV. It stays above half of that from +0.78 to +1.38 eV. Within 1.5 eV of the Fermi level it is lowest (0.57) at +0.50 eV."]}, "run_times": {"this_property": ["Our DFT code, r²SCAN single point with density of states (4 atoms, 605 k-points, 3,969-point k-mesh for the density of states): 29 s on 4 vCPUs (AMD EPYC)."]}}